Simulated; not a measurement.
{"formula": "C2H4N4S", "space_group": "P2_1/c", "property": "spin–orbit splittings at the band edges", "method": {"name": "r²SCAN with spin–orbit coupling", "program": "dft", "known_error": "In our tests on 11 semiconductors with no atom heavier than tellurium, r²SCAN's split-off energies were typically 5% under the measured ones (in Carrier and Wei, arXiv:cond-mat/0403409), while its gaps are usually too narrow, and its spin splittings have had only one test against measurement (Sakano et al., arXiv:1205.3005)."}, "notes": ["The bands, and so the gap, were made self-consistent with spin–orbit coupling, with no atom moved.", "The crystal has an inversion, which with time reversal keeps every level twofold, so no band's spins are split.", "Coordinates of k are in the reciprocal axes of the conventional cell.", "The remaining notes are on the crystal's structure and ground state.", "In a crystal of molecules, the gap in r²SCAN+rVV10 was typically 35 to 45% narrower than by G₀W₀ in our tests."], "values": {"r²SCAN_gap_without_the_coupling_eV": 3.61, "r²SCAN_gap_with_the_coupling_eV": 3.61, "valence_top_at": "zone-boundary point k = (0.5, 0, 0)", "conduction_bottom_at": "near k = (0.29, 0, −0.12)", "valence_spin_splitting_meV": 0, "valence_spin_splitting_coefficient_α_eV_Å": 0, "conduction_spin_splitting_meV": 0, "conduction_spin_splitting_coefficient_α_eV_Å": 0}, "structure": {"cell": {"a": 3.799, "b": 10.666, "c": 11.152, "beta": 107.19}, "sites": [["C", "4e", 0.0164, 0.1256, 0.3539], ["C", "4e", 0.3164, 0.5106, 0.3014], ["H", "4e", 0.193, 0.1047, 0.5437], ["H", "4e", 0.339, 0.2426, 0.4856], ["H", "4e", 0.3521, 0.6357, 0.7037], ["H", "4e", 0.347, 0.5881, 0.5549], ["N", "4e", 0.1753, 0.5204, 0.174], ["N", "4e", 0.1812, 0.1645, 0.4705], ["N", "4e", 0.2473, 0.599, 0.3743], ["N", "4e", 0.4856, 0.593, 0.6486], ["S", "4e", 0.0169, 0.2073, 0.2179]], "relaxed_in": "r²SCAN+rVV10", "starting_structure": "a measured one from the Crystallography Open Database"}, "ground_state": {"method": "r²SCAN+rVV10", "program": "dft", "energy_above_hull_meV_per_atom": 84, "magnetic_order": "none"}, "notes_on_the_results": {"notes": ["Without the coupling, neither edge is a threefold level that lies clear of the other bands, so no split-off energy is given."]}, "run_times": {"this_property": ["r²SCAN single point (44 atoms, 24 k-points): 14 s on 4 vCPUs (Intel Xeon).", "r²SCAN single point (44 atoms, 90 k-points): 25 s on 16 vCPUs (Intel Xeon).", "r²SCAN single point with band energies, 3 runs (44 atoms, 24 k-points): from 7 s (bands at 34 k-points) to 16 s (bands at 82 k-points) on 16 vCPUs, summing to 34 s.", "r²SCAN+SOC single point with band energies (44 atoms, 24 k-points, with a search for the band edges over many further k-points): 28 s on 16 vCPUs (Intel Xeon).", "Together these used 24 vCPU-minutes."]}}